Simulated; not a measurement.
{"formula": "C11H13CrNO5S", "space_group": "P-1", "property": "refractive index and optical absorption", "method": {"name": "r²SCAN+rVV10 by independent particles, moved to HSE06's gap, without excitons, local fields, phonons or spin–orbit coupling", "program": "dft", "known_error": "In our tests on three crystals of molecules or rare-gas atoms the refractive index was 6 to 9% too high, partly because their relaxed cells are denser than the measured ones."}, "notes": ["The onsets rest on HSE06's gap, which is too narrow in such crystals, and leave out excitons, which lower a real edge and so take back much of that error, or reverse it. In our two tests, that gap lay 0.3 and 0.4 eV above the measured edge of absorption.", "Coordinates of k are in the reciprocal axes of the conventional cell.", "The remaining notes are on the crystal's structure and ground state.", "In a crystal of molecules, the gap in r²SCAN+rVV10 was typically 35 to 45% narrower than by G₀W₀ in our tests."], "structure": {"cell": {"a": 6.687, "b": 8.577, "c": 11.922, "alpha": 71.79, "beta": 86.13, "gamma": 82.76}, "sites": [["N", "2i", 0.1728, 0.3311, 0.3301], ["H", "2i", 0.0321, 0.5552, 0.5749], ["H", "2i", 0.0643, 0.4787, 0.7289], ["H", "2i", 0.073, 0.8012, 0.9074], ["H", "2i", 0.1382, 0.5769, 0.3338], ["H", "2i", 0.1514, 0.8335, 0.7568], ["H", "2i", 0.1522, 0.5477, 0.1181], ["H", "2i", 0.1741, 0.2274, 0.4002], ["H", "2i", 0.2129, 0.6364, 0.8649], ["H", "2i", 0.2041, 0.8451, 0.5676], ["H", "2i", 0.2717, 0.7499, 0.4545], ["H", "2i", 0.3615, 0.4479, 0.0579], ["H", "2i", 0.3984, 0.5611, 0.1548], ["H", "2i", 0.4636, 0.7983, 0.5306], ["Cr", "2i", 0.4282, 0.1342, 0.7704], ["C", "2i", 0.0473, 0.4773, 0.3398], ["C", "2i", 0.1912, 0.77, 0.8481], ["C", "2i", 0.2159, 0.1506, 0.6731], ["C", "2i", 0.2764, 0.2165, 0.8795], ["C", "2i", 0.2951, 0.3261, 0.2382], ["C", "2i", 0.3013, 0.479, 0.1362], ["C", "2i", 0.3122, 0.8362, 0.4969], ["C", "2i", 0.3236, 0.876, 0.1603], ["C", "2i", 0.4114, 0.0173, 0.3134], ["C", "2i", 0.4126, 0.1792, 0.2369], ["C", "2i", 0.4585, 0.3439, 0.6814], ["O", "2i", 0.0948, 0.1695, 0.6032], ["O", "2i", 0.1659, 0.8796, 0.1254], ["O", "2i", 0.1836, 0.2779, 0.9435], ["O", "2i", 0.3036, -0.0004, 0.4137], ["O", "2i", 0.4685, 0.483, 0.6293], ["S", "2i", 0.4196, 0.8384, 0.8813]], "relaxed_in": "r²SCAN+rVV10", "starting_structure": "a measured one from the Crystallography Open Database"}, "values": {"refractive_index_at_long_wavelengths": 1.91, "electronic_permittivity": 3.66, "refractive_index_at_589_nm": 2.02, "refractive_index_at_589_nm_by_polarisation": {"at 53° from c": 1.89, "at 43° from c": 1.96, "at 38° from b": 2.19}, "birefringence_at_long_wavelengths": 0.191, "birefringence_at_589_nm": 0.298, "abbe_number": 9.7, "onset_of_direct_absorption_at_1_per_μm_eV": 3.19, "onset_above_band_gap_eV": 0.02, "onset_of_direct_absorption_at_10_per_μm_eV": 3.41, "direct_absorption_at_589_nm_per_μm": 0, "efficiency_of_an_ideal_solar_cell_0.5_μm_thick_by_direct_absorption_percent": 2.8}, "ground_state": {"method": "r²SCAN+rVV10", "program": "dft", "energy_above_hull_meV_per_atom": 327, "magnetic_order": "none"}, "notes_on_the_results": {"notes": ["Every transition is moved up by 0.87 eV, which makes the least direct gap 3.17 eV, as in HSE06. That is also its band gap, to within 0.02 eV.", "The transition across r²SCAN+rVV10's least direct gap, at the zone-boundary point k = (0.5, 0.5, 0.5), is weak: its Kane energy 2|p|²/m is 0.02 eV, as a mean over polarisations. The first transition at that point whose mean Kane energy is 1 eV or more lies 0.34 eV higher.", "Some polarisation reaches 1 per μm at 3.17 eV, and at 3.56 eV all of them do, a spread of 0.39 eV. The first polarisation lies at 5° from b and the last at 33° from a, 66° apart. In between, the strongest absorption falls back to 1.2 per μm, at 3.37 eV.", "Up to 10 eV, the mean ε₂, smoothed by 0.1 eV, has 6 peaks, of which the lowest in energy and the most prominent are 5.1 at 3.6 eV, 2.6 at 4.2 eV, 5.4 at 5.8 eV and 2.8 at 6.5 eV.", "Sunlight (AM1.5G) offers 1.2 mA/cm² above the band gap of 3.16 eV, of which a film 500 nm thick on a mirror, with no reflection at its front, absorbs 1.1. With only the radiative loss of a perfect absorber with that gap, a film's efficiency would be 2.8%."]}, "run_times": {"this_property": ["HSE06 single point with band energies (64 atoms, 18 k-points, bands at 6 k-points): 55 s on 32 vCPUs (Intel Xeon).", "r²SCAN+rVV10 single point with independent-particle optics (64 atoms, 32 k-points, 277 bands, k·p interpolation between the k-points): 92 s on 16 vCPUs (Intel Xeon).", "r²SCAN+rVV10 single point with independent-particle optics (64 atoms, 32 k-points, 1 k-point for the optics, 93 empty bands): 45 s on 16 vCPUs (AMD EPYC).", "Together these used 66 vCPU-minutes."]}}